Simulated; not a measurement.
{"material": "a (110) superlattice of rock-salt MgO and BeO, with 7 and 1 planes of cations in turn, stress-free", "wanted": "its permittivity, soft modes and gap, as a capacitor's dielectric", "series": ["a (hkl) superlattice of rock-salt MgO and BeO, with 7 and 1 planes of cations in turn, stress-free: the layers' plane changes", "a (110) superlattice of rock-salt MgO and BeO, stress-free: the number of planes of each changes"], "method": "Plane-wave PAW DFT in VASP 6.6.1 (a patched build, r10), at 0 K and without spin, in a neutral periodic cell, Mg₁₄Be₂O₁₆. It has a cutoff of 600 eV, mostly the GW potentials, a correction for Pulay stress, and 12 k-points, moved a quarter of a step off Γ. The learned potential PET-MAD searched for distortions from 34 shaken starts, and PBEsol relaxed its lowest 2 minima and went on from the lowest. Each functional relaxed the atoms and the lattice itself, and went on downhill wherever a vibration at Γ was unstable, alone or with a strain, whose stiffness was taken from the learned potential. So only distortions with this cell's period were tried. PBEsol then relaxed the cell again from the lowest minimum of at least eight more searches, each four times as long as the first and from another seed. None ended in another form of this phase that was clearly lower. Lower forms may remain. Force constants are by central differences: along all 93 directions in PBEsol, and along the soft and polar ones (11 in r²SCAN+rVV10 and 10 in the LDA) in the others, with PBEsol's between the rest. Optical permittivities and Born charges are by perturbation theory, which VASP doesn't have for meta-GGAs. So each permittivity that is labelled r²SCAN+rVV10 has that functional's structure and forces, but PBEsol's optical part and Born charges on that structure. For fields of 1 MV/cm, the atoms are relaxed at fixed strain under the field's forces on their zero-field Born charges, with the symmetry that the field leaves. Gaps are on a finer mesh through Γ. A hybrid's is for the r²SCAN+rVV10 structure, as PBEsol's gap there plus the hybrid's change from it on a coarse mesh. The dielectric-dependent hybrid is PBE0 with its share of exact exchange set to 1 over PBEsol's mean optical permittivity there.", "definitions": "Permittivities are relative and at fixed strain, for one domain with classical ions at 0 K, and have no part from moving walls, hopping defects or carriers. a, b and c are the conventional axes of the ideal rock-salt structure, as this cell deforms them. Where it shears them, values along a, b and c are along the three perpendicular directions that lie nearest to them. A mean is a third of the trace. A numerical range is for every force constant being 0.1 eV/Å² stiffer or softer, and a permittivity is given as over a value where a direction that carries a dipole is too flat to resolve. The permittivity between two fields is the change in electric displacement over the change in field, each applied to the relaxed cell. An axis's soft mode is the lowest transverse vibration that gives at least a tenth of the ions' permittivity along it, or else the one that gives most. Where several give about a tenth, a slight change in the forces can change which that is. A negative frequency is an imaginary one. A polar distortion is one that allows a polarisation which the ions on their ideal sites wouldn't, and may be only a dopant's off-centring. Shifts are from the nearest ideal sites, less the anions' mean shift. Their polarisation has no part from the electrons, and includes that of the atoms that move around a dopant or vacancy, which isn't ferroelectricity. Space groups hold within 0.012 Å, and coordinations are Hoppe's effective ones. A cell's framework is the bonds of the cations on Mg's sites, up to 1.3 times each one's mean length. The cell counts as its phase while it keeps most of the ideal framework's bonds, gains few others, and keeps roughly its shape, so it may be tilted, distorted, or rebuilt around a dopant.", "known_errors": ["Against measurements, where the first method is judged by marks that were set beforehand. In these checks alone, a cell with any polar distortion counts as having a 1/ε of 0, since none of the measured crystals is ferroelectric.", "1/ε of rock-salt oxides at room temperature, in r²SCAN+rVV10, PBEsol and the LDA: 4 values are off by a mean 20%, 32% and 29%, or with signs −18%, −32% and −27% (mark 20%). That passes.", "1/ε between undoped oxides or their axes, in r²SCAN+rVV10, PBEsol and the LDA: 20 changes are off by 23%, 24% and 26% of their mean size (mark 50%); the sign is right in 20, 20 and 20 of 20 (mark 80%). That passes. Scored again afterwards, with each polar cell's own permittivity: 20 changes are off by 24%, 26% and 26% of their mean size; the sign is right in 20, 19 and 20 of 20.", "The permittivity in a field has no check against measurements for such oxides.", "Undoped oxides' soft modes at room temperature, in r²SCAN+rVV10, PBEsol and the LDA: 11 values are off by a mean 17%, 27% and 15%, or with signs −14%, −27% and −9% (mark 15%). That misses.", "Undoped oxides' lattice constants at room temperature, in r²SCAN+rVV10, PBEsol and the LDA: 12 values are off by a mean 0.2%, 0.3% and 1.2%, or with signs −0.2%, −0.3% and −1.2% (mark 0.5%). That passes.", "Undoped oxides' optical permittivity, which for the first method is PBEsol's on its structure, in r²SCAN+rVV10, PBEsol and the LDA: 7 values are off by a mean 15%, 16% and 15%, or with signs 15%, 16% and 15% (mark 10%). That misses.", "Undoped oxides' gaps, mostly optical ones, in HSE06, the dielectric-dependent hybrid, r²SCAN+rVV10, PBEsol and the LDA: 18 values are off by a mean 8%, 6%, 29%, 42% and 40%, or with signs −2.6%, 3.0%, −29%, −42% and −40% (mark 10%); 11 changes are off by 38%, 20%, 38%, 48% and 43% of their mean size (mark 50%); the sign is right in 10, 11, 10, 9 and 10 of 11 (mark 80%). That passes.", "No superlattice has a check against measurements.", "Measured films of about Mg₁₃Be₃O₁₆ have a permittivity of 18 (Lee and others), nearly twice MgO's, which this method misses: r²SCAN+rVV10 gives about 9.6, against MgO's 9.5.", "A finer k-mesh moved a soft mode's force constant by up to 0.1 eV/Å² in rutile, anatase and SrTiO₃, which is about 3% of a permittivity of 100, and 30% of one of 1,000. Equivalent axes can differ by as much. Four cases were repeated whole on finer meshes, which moved their gaps by under 1%.", "In the first 63 repeats in Quantum ESPRESSO, with other potentials, PBEsol's 1/ε differed by a median 3%. Soft crystals differed more: KTaO₃'s permittivity was about 330 here and 2,500 there, and BaO's 109 and 75.", "The learned potential slightly favours polar forms. Of the first 135 cells that were searched again from another seed, two ended lower, by 1 and 4 meV per formula unit. "], "static_permittivity_normal_to_the_layers": {"r²SCAN+rVV10": 8.9, "PBEsol": 9.45, "LDA": 8.89}, "static_permittivity_along_a_b_c": {"r²SCAN+rVV10": [9.12, 9.12, 9.73], "PBEsol": [9.71, 9.71, 10.4], "LDA": [9.16, 9.16, 9.68]}, "mean_static_permittivity": {"r²SCAN+rVV10": 9.32, "PBEsol": 9.93, "LDA": 9.34}, "principal_static_permittivities": {"r²SCAN+rVV10": [8.9, 9.17, 9.9], "PBEsol": [9.45, 9.75, 10.6], "LDA": [8.89, 9.15, 9.97]}, "optical_permittivity_along_a_b_c": {"PBEsol on the r²SCAN+rVV10 structure": [3.15, 3.15, 3.16], "PBEsol": [3.17, 3.17, 3.17], "LDA": [3.11, 3.11, 3.11]}, "normal to the layers": {"static_permittivity's_numerical_range": {"r²SCAN+rVV10": [8.85, 8.95], "PBEsol": [9.38, 9.51], "LDA": [8.84, 8.94]}, "permittivity_between_fields_of_±1_MV_per_cm": {"r²SCAN+rVV10": 8.9, "PBEsol": 9.45, "LDA": 8.9}, "polarisation_gained_in_each_field_uC_per_cm2": {"r²SCAN+rVV10": [0.7, 0.7], "PBEsol": [0.75, 0.75], "LDA": [0.7, 0.7]}, "energy_stored_in_each_field_J_per_cm3": {"r²SCAN+rVV10": [0.35, 0.35], "PBEsol": [0.37, 0.37], "LDA": [0.35, 0.35]}}, "soft_mode_along_a_b_c_per_cm": {"r²SCAN+rVV10": [421, 421, 380], "PBEsol": [401, 401, 363], "LDA": [419, 419, 407]}, "its_share_of_the_ions'_permittivity": {"r²SCAN+rVV10": [0.12, 0.12, 0.1], "PBEsol": [0.16, 0.16, 0.13], "LDA": [0.22, 0.22, 0.61]}, "the_cell's_lowest_and_highest_optical_vibration_per_cm": {"PBEsol": [130, 967]}, "gap_eV": {"r²SCAN+rVV10": 5.67, "PBEsol": 4.61, "LDA": 4.97, "HSE06": 6.62, "dielectric-dependent hybrid": 8.05}, "dielectric-dependent_hybrid's_share_of_exact_exchange": 0.317, "space_group": {"r²SCAN+rVV10": "Pm, with a polar distortion", "PBEsol": "Pm, with a polar distortion", "LDA": "Pm, with a polar distortion"}, "a_b_c_A": {"r²SCAN+rVV10": [4.154, 4.154, 4.205], "PBEsol": [4.176, 4.176, 4.228], "LDA": [4.128, 4.128, 4.175]}, "angles_deg": {"r²SCAN+rVV10": [90.6, 89.4, 90.8], "PBEsol": [90.6, 89.4, 90.8], "LDA": [90.6, 89.4, 90.7]}, "volume_per_formula_unit_A3": {"r²SCAN+rVV10": 18.14, "PBEsol": 18.43, "LDA": 17.79}, "mean_polar_shift_of_Mg_along_a_b_c_A": {"r²SCAN+rVV10": [0.012, -0.012, 0.055], "PBEsol": [0.013, -0.013, 0.056], "LDA": [0.012, -0.012, 0.052]}, "polarisation_of_the_ions'_shifts_by_formal_charges_uC_per_cm2": {"r²SCAN+rVV10": 26.1, "PBEsol": 25.8, "LDA": 25.7}, "what_explains_them_in_r²SCAN+rVV10": {"by_element": {"Mg": {"mean_bond_A": 2.09, "shortest_bond_A": 2.024, "coordination": 5.9, "largest_shift_A": 0.12, "mean_PBEsol_born_charge_along_a_b_c_e": [1.97, 1.97, 1.98]}, "Be": {"mean_bond_A": 1.585, "shortest_bond_A": 1.575, "coordination": 3.0, "largest_shift_A": 0.87, "mean_PBEsol_born_charge_along_a_b_c_e": [1.85, 1.85, 1.73]}, "O": {"largest_shift_A": 0.28, "mean_PBEsol_born_charge_along_a_b_c_e": [-1.95, -1.95, -1.95]}}, "framework's_bonds": {"ideal": 96, "lost": 6, "new": 0}, "valence_edge": {"over_the_mean_potential_at_the_oxygen_cores_eV": 121.39, "elements'_shares": {"O": 0.98}}, "conduction_edge": {"over_the_mean_potential_at_the_oxygen_cores_eV": 127.06, "elements'_shares": {"O": 0.51, "Mg": 0.4, "Be": 0.09}}}, "changes": {"from": "rock-salt MgO, stress-free", "1000 over the mean static permittivity": {"r²SCAN+rVV10": 1.6, "PBEsol": 1.6, "LDA": 0.8, "methods_agree_on_the_sign": "too close to tell"}, "the gap, in eV": {"r²SCAN+rVV10": -0.08, "PBEsol": -0.04, "LDA": -0.07, "HSE06": -0.04, "dielectric-dependent hybrid": -0.06, "methods_agree_on_the_sign": "yes"}}, "r²SCAN+rVV10_structure": {"cell_A": [[0.023, -0.023, 4.205], [4.182, -4.182, 0.046], [8.252, 8.252, 0.0]], "fractional_positions": {"Mg": "0.0072 0.5055 0.9976; 0.0072 0.0055 0.9976; 0.4998 0.2370 0.1200; 0.9992 0.9896 0.2488; 0.4998 0.7370 0.1200; 0.9992 0.4896 0.2488; 0.4992 0.2396 0.3750; 0.4992 0.7396 0.3750; 0.9992 0.4896 0.5012; 0.9992 0.9896 0.5012; 0.4998 0.2370 0.6300; 0.0072 0.0055 0.7524; 0.4998 0.7370 0.6300; 0.0072 0.5055 0.7524", "Be": "0.5788 0.3718 0.8750; 0.5788 0.8718 0.8750", "O": "0.4907 0.4787 0.9947; 0.4992 0.9894 0.2477; 0.9991 0.2419 0.1230; 0.4907 0.9787 0.9947; 0.9991 0.7419 0.1230; 0.4992 0.4894 0.5023; 0.9992 0.7396 0.3750; 0.9992 0.2396 0.3750; 0.4992 0.4894 0.2477; 0.4907 0.9787 0.7553; 0.9991 0.2419 0.6270; 0.4992 0.9894 0.5023; 0.9991 0.7419 0.6270; 0.9323 0.7648 0.8750; 0.9323 0.2648 0.8750; 0.4907 0.4787 0.7553"}}, "run_times": ["a search with the learned potential PET-MAD, 3 runs (8 to 32 atoms): 26 to 97 s each on 16 vCPUs (AMD EPYC).", "PBEsol relaxation in VASP, 6 runs (32 atoms): 60 to 75 s each on 32 vCPUs (AMD EPYC, Intel Xeon).", "PBEsol forces on displaced atoms in VASP, 4 runs (32 atoms): 502 to 656 s each on 32 vCPUs (AMD EPYC, Intel Xeon).", "r²SCAN+rVV10 relaxation in VASP (32 atoms): 396 s on 32 vCPUs (AMD EPYC).", "PBEsol permittivity and Born charges by perturbation theory in VASP, 2 runs (32 atoms): 174 to 177 s each on 32 vCPUs (AMD EPYC).", "r²SCAN+rVV10 forces on displaced atoms in VASP, 6 runs (32 atoms): 272 to 535 s each on 32 vCPUs (AMD EPYC, Intel Xeon).", "r²SCAN+rVV10 relaxation under constant forces in VASP (32 atoms): 292 s on 32 vCPUs (AMD EPYC).", "PBEsol relaxation under constant forces in VASP (32 atoms): 82 s on 32 vCPUs (AMD EPYC).", "LDA relaxation in VASP (32 atoms): 75 s on 32 vCPUs (AMD EPYC).", "LDA forces on displaced atoms in VASP, 3 runs (32 atoms): 97 to 214 s each on 32 vCPUs (AMD EPYC, Intel Xeon).", "LDA permittivity and Born charges by perturbation theory in VASP (32 atoms): 172 s on 32 vCPUs (AMD EPYC).", "LDA relaxation under constant forces in VASP (32 atoms): 52 s on 32 vCPUs (Intel Xeon).", "a search with the learned potential PET-MAD, 8 runs (32 atoms): 76 to 138 s each on 32 vCPUs (AMD EPYC, Intel Xeon).", "r²SCAN+rVV10 levels on a fine mesh in VASP (32 atoms): 89 s on 32 vCPUs (AMD EPYC).", "PBEsol levels on a fine mesh in VASP, 2 runs (32 atoms): 62 to 82 s each on 32 vCPUs (AMD EPYC).", "LDA levels on a fine mesh in VASP (32 atoms): 72 s on 32 vCPUs (AMD EPYC).", "HSE06 single point in VASP, 3 runs (8 to 32 atoms): 30 to 519 s each on 32 vCPUs (AMD EPYC).", "dielectric-dependent hybrid single point in VASP (32 atoms): 386 s on 32 vCPUs (AMD EPYC).", "PBEsol relaxation in VASP, 4 runs (8 to 16 atoms): 9 to 29 s each on 16 vCPUs (AMD EPYC, Intel Xeon).", "PBEsol forces on displaced atoms in VASP (16 atoms): 86 s on 16 vCPUs (AMD EPYC).", "r²SCAN+rVV10 relaxation in VASP, 2 runs (8 to 16 atoms): 57 to 439 s each on 16 vCPUs (AMD EPYC, Intel Xeon).", "PBEsol permittivity and Born charges by perturbation theory in VASP (16 atoms): 111 s on 16 vCPUs (Intel Xeon).", "r²SCAN+rVV10 forces on displaced atoms in VASP (16 atoms): 383 s on 16 vCPUs (AMD EPYC).", "LDA relaxation in VASP, 2 runs (8 to 16 atoms): 5 to 36 s each on 16 vCPUs (Intel Xeon).", "LDA forces on displaced atoms in VASP (16 atoms): 42 s on 16 vCPUs (AMD EPYC).", "PBEsol levels on a fine mesh in VASP, 2 runs (8 to 16 atoms): 25 to 38 s each on 16 vCPUs (AMD EPYC, Intel Xeon)."]}